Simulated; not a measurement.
{"formula": "NaU3O5S3", "space_group": "P-62m", "property": "band gap", "method": {"name": "HSE06, without phonons or spin–orbit coupling", "program": "dft", "known_error": "We have no test on such magnets, and in our tests on four magnetic dioxides of actinides HSE06 missed the measured gap by 0.3 eV on average."}, "notes": ["Whether the gap is direct is judged in the zone of the magnetic cell, which is twice as large as the crystal's primitive cell and folds its bands.", "HSE06 with spin–orbit coupling isn't set up here for magnets.", "Spin–orbit coupling, which is left out, splits a partly filled f shell, and may change this gap markedly.", "The remaining notes are on the crystal's structure and ground state.", "A partly filled 5f shell has several states in r²SCAN, and a calculation can end in one that is up to 0.1 eV per atom above the lowest, with another gap and another ranking of the magnetic orders.", "The ground state's moments on uranium are the spins alone, without the orbital moments that spin–orbit coupling brings. The real moments on uranium, and their order, may be quite different, or they may vanish.", "r²SCAN puts the filled 5f levels of uranium too high and the empty ones too low, so the real gap may be much wider than r²SCAN's, as it was by 1.5 to 2 eV in our tests of three dioxides.", "The ground state's two gaps alone don't show whether spin–orbit coupling has inverted the bands.", "r²SCAN can choose the wrong magnetic order, or give one to a crystal that really has none."], "structure": {"cell": {"a": 7.667, "c": 4.15}, "sites": [["Na", "1a", 0, 0, 0], ["U", "3g", 0.4234, 0, 0.5], ["O", "2d", "1/3", "2/3", 0.5], ["O", "3f", 0.4122, 0, 0], ["S", "3g", 0.7619, 0, 0.5]], "relaxed_in": "r²SCAN", "starting_structure": "a calculated one, made by putting other elements into a structure from the Materials Project or the Crystallography Open Database and relaxing it with the learned potential PET-OMat"}, "values": {"band_gap_eV": 1.85, "gap_type": "direct", "least_direct_gap_eV": 1.85, "band_gap_with_spin_orbit_eV": null}, "ground_state": {"method": "r²SCAN", "program": "dft", "energy_above_hull_meV_per_atom": 11, "band_gap_eV": 0.69, "band_gap_with_spin_orbit_eV": 0.37, "magnetic_order": "antiferromagnetic"}, "run_times": {"this_property": ["HSE06 single point with band energies, 2 runs (24 atoms, 3×3×3 k-mesh, bands at 6 k-points, spin-polarised): 11 to 23 min each on 16 vCPUs (Intel Xeon).", "PBEsol+U single point, 2 runs (24 atoms, 2×2×2 k-mesh, spin-polarised): 61 s to 3.6 min each on 4 vCPUs (Intel Xeon).", "PBEsol+U search for the lowest filling of the orbitals (24 atoms, 2×2×2 k-mesh, spin-polarised, light settings): 14 min on 4 vCPUs (Intel Xeon).", "Together these used 10 vCPU-hours."]}}